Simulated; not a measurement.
{"material": "amorphous In₀.₇Hf₀.₃O₁.₆₅ on 4H-SiC", "family": "amorphous insulators on GaN and silicon carbide", "design": {"channel": "4H-SiC", "host": "In", "guest": "Hf", "share": 0.3, "nitrogen": 0}, "what": "one periodic stack of amorphous In₀.₇Hf₀.₃O₁.₆₅ and 4H-SiC(0001), with two interfaces", "formula": "Hf12In28C120H24O78Si120", "method": "Quenched from the melt with the learned potential PET-MAD, and partly relaxed in r²SCAN with the channel's inner planes held. The barriers use this stack's line-up, HSE06 edges for the channel, and dielectric-dependent PBE0 edges for the vibrating glass. The channel is two mirrored halves, whose backs are capped with hydrogen and face each other across a gap.", "check_against_measurements": {"summary": "Barriers for holes were compared with 18 photoemission values from three groups, mostly of simple oxides on GaN. A change of insulator within one group's values was 0.63 eV off, against 1.03 eV for predicting no change, but among the metal oxides alone it was hardly better than predicting no change. Barriers for electrons failed the same check (1.6 eV off, no better than no change), and oxynitrides, the interface's own dipole and the other properties are unchecked.", "properties": {"barrier for holes": {"bar": "missed, with an error in a change of 0.63 eV, where 0.5 was allowed and predicting no change gives 1.03", "least_change_taken_as_resolved": "0.65 eV"}}, "failed": {"barrier for electrons": "an error in a change of 1.63 eV, against a bar of 0.50 and 1.60 for predicting no change"}}, "known_limit": "Against 12 measured cases on GaN and SiC, ten of this method's conduction edges were within about 0.8 eV, as often high as low. MgO's was about 3 eV too low, and that of an oxide of Al and Ti 1.5 eV too high. So a change in the barrier for electrons between insulators was no better than predicting none.", "caveats": ["By our own rule, a cell is partly crystallised if its cations' strongest Bragg peak is over half a perfect crystal's. Glassy ones have 0.15 to 0.4 of it, and some lie between.", "The hybrid's gaps of these glasses can miss those of real films by about 2 eV either way. Silica's is 9.9 eV against a measured 8.9 (Afanas'ev and Stesmans, 2000), and MgO's barriers on GaN are 2.3 eV for holes and 0.1 for electrons, against a measured 1.2 and 2.8 (Supardan and colleagues, 2019)."], "quench_ps": 13.8, "partly_crystallised": false, "strongest_bragg_peak_of_the_cations": 0.291, "barriers_ev": {"electrons": -1.947, "holes": 2.415}, "r2scan_gap_at_one_k_point_ev": 0.938, "largest_force_left_ev_angstrom": 0.159, "structure_from_learned_potential": {"lattice_angstrom": [[9.228, 5.328, 0.0], [-9.228, 5.328, 0.0], [0.0, 0.0, 46.682]], "sites_fractional": [["Si", 0.0032, 0.5031, 0.5874], ["Si", 0.1688, 0.8351, 0.5878], ["Si", 0.0023, 0.0048, 0.588], ["Si", 0.1692, 0.3325, 0.5883], ["Si", 0.3336, 0.6677, 0.5868], ["Si", 0.3343, 0.1683, 0.5868], ["Si", 0.5015, 0.5024, 0.5869], ["Si", 0.668, 0.8355, 0.5882], ["Si", 0.5012, 0.0024, 0.5879], ["Si", 0.6671, 0.3331, 0.5854], ["Si", 0.8335, 0.6672, 0.5883], ["Si", 0.8329, 0.1682, 0.5872], ["C", 0.1682, 0.6685, 0.5733], ["C", 0.3348, 0.0015, 0.5738], ["C", 0.1679, 0.1675, 0.5736], ["C", 0.333, 0.5008, 0.5735], ["C", 0.5013, 0.8352, 0.5745], ["C", 0.5005, 0.3346, 0.5731], ["C", 0.6693, 0.6697, 0.574], ["C", 0.8345, 0.0013, 0.574], ["C", 0.6662, 0.1662, 0.5729], ["C", 0.8352, 0.5019, 0.5739], ["C", 0.0004, 0.8352, 0.5748], ["C", 0.0026, 0.3351, 0.5745], ["Si", 0.1669, 0.6668, 0.5332], ["Si", 0.3336, 0.0002, 0.5334], ["Si", 0.1666, 0.1667, 0.5333], ["Si", 0.3328, 0.4999, 0.5334], ["Si", 0.5003, 0.8338, 0.5336], ["Si", 0.4997, 0.3334, 0.533], ["Si", 0.6674, 0.6675, 0.5336], ["Si", 0.8335, 0.9999, 0.5336], ["Si", 0.6662, 0.1661, 0.533], ["Si", 0.8338, 0.5007, 0.5334], ["Si", 0.9998, 0.8337, 0.5339], ["Si", 0.0008, 0.3338, 0.5337], ["C", 0.1667, 0.5, 0.5197], ["C", 0.3333, 0.8333, 0.5197], ["C", 0.1667, 1.0, 0.5197], ["C", 0.3333, 0.3333, 0.5197], ["C", 0.5, 0.6667, 0.5197], ["C", 0.5, 0.1667, 0.5197], ["C", 0.6667, 0.5, 0.5197], ["C", 0.8333, 0.8333, 0.5197], ["C", 0.6667, 1.0, 0.5197], ["C", 0.8333, 0.3333, 0.5197], ["C", 0.0, 0.6667, 0.5197], ["C", 0.0, 0.1667, 0.5197], ["Si", 0.1667, 0.5, 0.4792], ["Si", 0.3333, 0.8333, 0.4792], ["Si", 0.1667, 1.0, 0.4792], ["Si", 0.3333, 0.3333, 0.4792], ["Si", 0.5, 0.6667, 0.4792], ["Si", 0.5, 0.1667, 0.4792], ["Si", 0.6667, 0.5, 0.4792], ["Si", 0.8333, 0.8333, 0.4792], ["Si", 0.6667, 1.0, 0.4792], ["Si", 0.8333, 0.3333, 0.4792], ["Si", 0.0, 0.6667, 0.4792], ["Si", 0.0, 0.1667, 0.4792], ["C", 0.1667, 0.6667, 0.4657], ["C", 0.3333, 0.0, 0.4657], ["C", 0.1667, 0.1667, 0.4657], ["C", 0.3333, 0.5, 0.4657], ["C", 0.5, 0.8333, 0.4657], ["C", 0.5, 0.3333, 0.4657], ["C", 0.6667, 0.6667, 0.4657], ["C", 0.8333, 0.0, 0.4657], ["C", 0.6667, 0.1667, 0.4657], ["C", 0.8333, 0.5, 0.4657], ["C", 0.0, 0.8333, 0.4657], ["C", 0.0, 0.3333, 0.4657], ["Si", 0.1667, 0.6667, 0.4252], ["Si", 0.3333, 0.0, 0.4252], ["Si", 0.1667, 0.1667, 0.4252], ["Si", 0.3333, 0.5, 0.4252], ["Si", 0.5, 0.8333, 0.4252], ["Si", 0.5, 0.3333, 0.4252], ["Si", 0.6667, 0.6667, 0.4252], ["Si", 0.8333, 0.0, 0.4252], ["Si", 0.6667, 0.1667, 0.4252], ["Si", 0.8333, 0.5, 0.4252], ["Si", 0.0, 0.8333, 0.4252], ["Si", 0.0, 0.3333, 0.4252], ["C", 1.0, 0.5, 0.4119], ["C", 0.1667, 0.8333, 0.4119], ["C", 0.0, 0.0, 0.4119], ["C", 0.1667, 0.3333, 0.4119], ["C", 0.3333, 0.6667, 0.4119], ["C", 0.3333, 0.1667, 0.4119], ["C", 0.5, 0.5, 0.4119], ["C", 0.6667, 0.8333, 0.4119], ["C", 0.5, 1.0, 0.4119], ["C", 0.6667, 0.3333, 0.4119], ["C", 0.8333, 0.6667, 0.4119], ["C", 0.8333, 0.1667, 0.4119], ["Si", 1.0, 0.5, 0.3713], ["Si", 0.1667, 0.8333, 0.3713], ["Si", 0.0, 0.0, 0.3713], ["Si", 0.1667, 0.3333, 0.3713], ["Si", 0.3333, 0.6667, 0.3713], ["Si", 0.3333, 0.1667, 0.3713], ["Si", 0.5, 0.5, 0.3713], ["Si", 0.6667, 0.8333, 0.3713], ["Si", 0.5, 1.0, 0.3713], ["Si", 0.6667, 0.3333, 0.3713], ["Si", 0.8333, 0.6667, 0.3713], ["Si", 0.8333, 0.1667, 0.3713], ["C", 0.1667, 0.6667, 0.3578], ["C", 0.3333, 0.0, 0.3578], ["C", 0.1667, 0.1667, 0.3578], ["C", 0.3333, 0.5, 0.3578], ["C", 0.5, 0.8333, 0.3578], ["C", 0.5, 0.3333, 0.3578], ["C", 0.6667, 0.6667, 0.3578], ["C", 0.8333, 0.0, 0.3578], ["C", 0.6667, 0.1667, 0.3578], ["C", 0.8333, 0.5, 0.3578], ["C", 0.0, 0.8333, 0.3578], ["C", 0.0, 0.3333, 0.3578], ["H", 0.1667, 0.6667, 0.3349], ["H", 0.3333, 0.0, 0.3349], ["H", 0.1667, 0.1667, 0.3349], ["H", 0.3333, 0.5, 0.3349], ["H", 0.5, 0.8333, 0.3349], ["H", 0.5, 0.3333, 0.3349], ["H", 0.6667, 0.6667, 0.3349], ["H", 0.8333, 0.0, 0.3349], ["H", 0.6667, 0.1667, 0.3349], ["H", 0.8333, 0.5, 0.3349], ["H", 0.0, 0.8333, 0.3349], ["H", 0.0, 0.3333, 0.3349], ["Si", 0.9992, 0.5052, 0.9999], ["Si", 0.1601, 0.8367, 0.0008], ["Si", 0.0006, 0.0049, 0.9994], ["Si", 0.1666, 0.334, 0.0002], ["Si", 0.3307, 0.6698, 0.0021], ["Si", 0.3299, 0.1668, 0.9989], ["Si", 0.4957, 0.505, 0.9978], ["Si", 0.6595, 0.8347, 0.0001], ["Si", 0.4976, 0.0033, 0.0013], ["Si", 0.6656, 0.3347, 0.9974], ["Si", 0.8301, 0.6729, 0.9988], ["Si", 0.8349, 0.1738, 0.9995], ["C", 0.1638, 0.6704, 0.0139], ["C", 0.3305, 0.0016, 0.0139], ["C", 0.1657, 0.168, 0.0138], ["C", 0.3315, 0.5023, 0.0137], ["C", 0.4975, 0.8368, 0.0146], ["C", 0.4992, 0.3367, 0.011], ["C", 0.6633, 0.6692, 0.0129], ["C", 0.8311, 0.003, 0.0122], ["C", 0.6662, 0.1705, 0.0129], ["C", 0.8301, 0.5035, 0.012], ["C", 0.995, 0.8363, 0.0137], ["C", 0.0004, 0.338, 0.0134], ["Si", 0.166, 0.6671, 0.0541], ["Si", 0.3327, 0.0004, 0.054], ["Si", 0.1666, 0.1666, 0.0538], ["Si", 0.3333, 0.5, 0.0539], ["Si", 0.4999, 0.834, 0.0545], ["Si", 0.5001, 0.3342, 0.0527], ["Si", 0.6661, 0.6668, 0.0534], ["Si", 0.8331, 0.0005, 0.0533], ["Si", 0.6668, 0.1678, 0.0536], ["Si", 0.8323, 0.5005, 0.0532], ["Si", 0.9988, 0.8338, 0.0539], ["Si", 0.0002, 0.3341, 0.0537], ["C", 0.1667, 0.5, 0.0673], ["C", 0.3333, 0.8333, 0.0673], ["C", 0.1667, 1.0, 0.0673], ["C", 0.3333, 0.3333, 0.0673], ["C", 0.5, 0.6667, 0.0673], ["C", 0.5, 0.1667, 0.0673], ["C", 0.6667, 0.5, 0.0673], ["C", 0.8333, 0.8333, 0.0673], ["C", 0.6667, 1.0, 0.0673], ["C", 0.8333, 0.3333, 0.0673], ["C", 0.0, 0.6667, 0.0673], ["C", 0.0, 0.1667, 0.0673], ["Si", 0.1667, 0.5, 0.1079], ["Si", 0.3333, 0.8333, 0.1079], ["Si", 0.1667, 1.0, 0.1079], ["Si", 0.3333, 0.3333, 0.1079], ["Si", 0.5, 0.6667, 0.1079], ["Si", 0.5, 0.1667, 0.1079], ["Si", 0.6667, 0.5, 0.1079], ["Si", 0.8333, 0.8333, 0.1079], ["Si", 0.6667, 1.0, 0.1079], ["Si", 0.8333, 0.3333, 0.1079], ["Si", 0.0, 0.6667, 0.1079], ["Si", 0.0, 0.1667, 0.1079], ["C", 0.1667, 0.6667, 0.1214], ["C", 0.3333, 0.0, 0.1214], ["C", 0.1667, 0.1667, 0.1214], ["C", 0.3333, 0.5, 0.1214], ["C", 0.5, 0.8333, 0.1214], ["C", 0.5, 0.3333, 0.1214], ["C", 0.6667, 0.6667, 0.1214], ["C", 0.8333, 0.0, 0.1214], ["C", 0.6667, 0.1667, 0.1214], ["C", 0.8333, 0.5, 0.1214], ["C", 0.0, 0.8333, 0.1214], ["C", 0.0, 0.3333, 0.1214], ["Si", 0.1667, 0.6667, 0.1618], ["Si", 0.3333, 0.0, 0.1618], ["Si", 0.1667, 0.1667, 0.1618], ["Si", 0.3333, 0.5, 0.1618], ["Si", 0.5, 0.8333, 0.1618], ["Si", 0.5, 0.3333, 0.1618], ["Si", 0.6667, 0.6667, 0.1618], ["Si", 0.8333, 0.0, 0.1618], ["Si", 0.6667, 0.1667, 0.1618], ["Si", 0.8333, 0.5, 0.1618], ["Si", 0.0, 0.8333, 0.1618], ["Si", 0.0, 0.3333, 0.1618], ["C", 1.0, 0.5, 0.1752], ["C", 0.1667, 0.8333, 0.1752], ["C", 0.0, 0.0, 0.1752], ["C", 0.1667, 0.3333, 0.1752], ["C", 0.3333, 0.6667, 0.1752], ["C", 0.3333, 0.1667, 0.1752], ["C", 0.5, 0.5, 0.1752], ["C", 0.6667, 0.8333, 0.1752], ["C", 0.5, 1.0, 0.1752], ["C", 0.6667, 0.3333, 0.1752], ["C", 0.8333, 0.6667, 0.1752], ["C", 0.8333, 0.1667, 0.1752], ["Si", 1.0, 0.5, 0.2157], ["Si", 0.1667, 0.8333, 0.2157], ["Si", 0.0, 0.0, 0.2157], ["Si", 0.1667, 0.3333, 0.2157], ["Si", 0.3333, 0.6667, 0.2157], ["Si", 0.3333, 0.1667, 0.2157], ["Si", 0.5, 0.5, 0.2157], ["Si", 0.6667, 0.8333, 0.2157], ["Si", 0.5, 1.0, 0.2157], ["Si", 0.6667, 0.3333, 0.2157], ["Si", 0.8333, 0.6667, 0.2157], ["Si", 0.8333, 0.1667, 0.2157], ["C", 0.1667, 0.6667, 0.2293], ["C", 0.3333, 0.0, 0.2293], ["C", 0.1667, 0.1667, 0.2293], ["C", 0.3333, 0.5, 0.2293], ["C", 0.5, 0.8333, 0.2293], ["C", 0.5, 0.3333, 0.2293], ["C", 0.6667, 0.6667, 0.2293], ["C", 0.8333, 0.0, 0.2293], ["C", 0.6667, 0.1667, 0.2293], ["C", 0.8333, 0.5, 0.2293], ["C", 0.0, 0.8333, 0.2293], ["C", 0.0, 0.3333, 0.2293], ["H", 0.1667, 0.6667, 0.2522], ["H", 0.3333, 0.0, 0.2522], ["H", 0.1667, 0.1667, 0.2522], ["H", 0.3333, 0.5, 0.2522], ["H", 0.5, 0.8333, 0.2522], ["H", 0.5, 0.3333, 0.2522], ["H", 0.6667, 0.6667, 0.2522], ["H", 0.8333, 0.0, 0.2522], ["H", 0.6667, 0.1667, 0.2522], ["H", 0.8333, 0.5, 0.2522], ["H", 0.0, 0.8333, 0.2522], ["H", 0.0, 0.3333, 0.2522], ["O", 0.5193, 0.1529, 0.7327], ["Hf", 0.3468, 0.4995, 0.6489], ["In", 0.8391, 0.8354, 0.6498], ["Hf", 0.9004, 0.0903, 0.8832], ["O", 0.343, 0.8254, 0.6766], ["O", 0.8927, 0.2944, 0.7342], ["O", 0.3628, 0.2936, 0.8344], ["O", 0.5889, 0.8287, 0.7379], ["O", 0.0318, 0.3386, 0.7949], ["O", 0.8165, 0.977, 0.7997], ["In", 0.8738, 0.1657, 0.6612], ["In", 0.8172, 0.8836, 0.9384], ["In", 0.098, 0.9874, 0.7568], ["O", 0.3174, 0.1518, 0.9646], ["O", 0.3668, 0.5949, 0.7902], ["O", 0.0047, 0.0068, 0.9641], ["O", 0.7771, 0.7107, 0.6898], ["O", 0.3289, 0.0956, 0.6742], ["O", 0.6712, 0.8405, 0.6235], ["Hf", 0.3875, 0.6629, 0.8313], ["O", 0.679, 0.3617, 0.8377], ["O", 0.7468, 0.5253, 0.8973], ["O", 0.2851, 0.2343, 0.9065], ["O", 0.4906, 0.8734, 0.8456], ["O", 0.9997, 0.5109, 0.9646], ["In", 0.3799, 0.9886, 0.706], ["O", 0.6974, 0.451, 0.7274], ["O", 0.0055, 0.643, 0.6745], ["O", 0.9004, 0.7803, 0.7435], ["O", 0.3363, 0.6823, 0.9671], ["O", 0.8202, 0.1715, 0.6211], ["Hf", 0.9316, 0.9346, 0.8272], ["O", 0.5035, 0.0101, 0.6234], ["O", 0.4868, 0.5247, 0.9633], ["O", 0.56, 0.6261, 0.8427], ["In", 0.2847, 0.0959, 0.8157], ["O", 0.256, 0.5419, 0.9174], ["O", 0.5752, 0.143, 0.8959], ["In", 0.8117, 0.5777, 0.7614], ["O", 0.83, 0.6622, 0.624], ["O", 0.8128, 0.1934, 0.8562], ["O", 0.8995, 0.7439, 0.8446], ["O", 0.0347, 0.9499, 0.6749], ["O", 0.2551, 0.4905, 0.8549], ["O", 0.6312, 0.3697, 0.6726], ["In", 0.6559, 0.1271, 0.937], ["Hf", 0.1204, 0.5119, 0.8834], ["Hf", 0.4589, 0.653, 0.9355], ["O", 0.2164, 0.685, 0.8139], ["O", 0.61, 0.4771, 0.7813], ["Hf", 0.1815, 0.1463, 0.6568], ["O", 0.3522, 0.3468, 0.6709], ["O", 0.8792, 0.3484, 0.678], ["O", 0.9545, 0.0549, 0.7418], ["O", 0.1938, 0.5247, 0.6711], ["O", 0.0606, 0.1084, 0.849], ["O", 0.8424, 0.1915, 0.9644], ["In", 0.83, 0.4833, 0.6492], ["O", 0.0797, 0.9255, 0.8008], ["In", 0.8589, 0.3627, 0.8179], ["O", 0.1817, 0.3251, 0.6232], ["In", 0.483, 0.3118, 0.7508], ["In", 0.7794, 0.878, 0.719], ["O", 0.0083, 0.0168, 0.6233], ["In", 0.7471, 0.3436, 0.8783], ["O", 0.2787, 0.9644, 0.848], ["O", 0.2688, 0.9573, 0.9119], ["O", 0.4517, 0.8392, 0.9141], ["O", 0.6437, 0.7183, 0.9128], ["O", 0.9848, 0.9796, 0.9074], ["O", 0.6759, 0.329, 0.9615], ["In", 0.8753, 0.1578, 0.7685], ["Hf", 0.1847, 0.0699, 0.9309], ["O", 0.1753, 0.8288, 0.6222], ["In", 0.8273, 0.5198, 0.9386], ["Hf", 0.18, 0.6883, 0.6508], ["In", 0.5649, 0.455, 0.8235], ["O", 0.7202, 0.1725, 0.795], ["O", 0.0669, 0.2207, 0.6806], ["In", 0.2407, 0.2913, 0.8689], ["O", 0.0093, 0.5182, 0.6225], ["O", 0.6635, 0.3287, 0.6204], ["Hf", 0.1398, 0.5366, 0.7811], ["O", 0.9248, 0.4229, 0.9112], ["O", 0.4358, 0.4534, 0.7284], ["In", 0.5459, 0.8705, 0.6586], ["O", 0.3297, 0.6657, 0.6225], ["O", 0.9748, 0.5033, 0.8526], ["O", 0.9505, 0.5443, 0.786], ["O", 0.7744, 0.0462, 0.9165], ["In", 0.7266, 0.69, 0.8752], ["O", 0.1857, 0.8952, 0.7289], ["O", 0.4935, 0.0037, 0.966], ["In", 0.7135, 0.2761, 0.7095], ["In", 0.002, 0.7845, 0.7027], ["In", 0.0721, 0.3956, 0.7051], ["In", 0.3068, 0.838, 0.9438], ["In", 0.0391, 0.3594, 0.9404], ["O", 0.2248, 0.7259, 0.8752], ["In", 0.572, 0.5109, 0.6922], ["O", 0.6398, 0.8283, 0.9649], ["O", 0.2006, 0.5433, 0.74], ["O", 0.0614, 0.2933, 0.8931], ["In", 0.0932, 0.7382, 0.8409], ["O", 0.7787, 0.9091, 0.8581], ["O", 0.5043, 0.6568, 0.6731], ["Hf", 0.5055, 0.1771, 0.6488], ["O", 0.8281, 0.6829, 0.9632], ["O", 0.1467, 0.8387, 0.966], ["O", 0.7589, 0.9549, 0.6768], ["O", 0.2992, 0.16, 0.7734], ["Hf", 0.3991, 0.941, 0.8814], ["O", 0.3368, 0.1668, 0.622], ["O", 0.1691, 0.325, 0.9656], ["In", 0.4304, 0.6265, 0.7455], ["O", 0.4974, 0.5071, 0.621], ["O", 0.5906, 0.0908, 0.6775], ["In", 0.6853, 0.0222, 0.8276]]}, "structure_after_r2scan": {"lattice_angstrom": [[9.228, 5.328, 0.0], [-9.228, 5.328, 0.0], [0.0, 0.0, 46.682]], "sites_fractional": [["Si", 0.004, 0.5, 0.5868], ["Si", 0.1693, 0.8321, 0.5878], ["Si", 0.0028, 0.0026, 0.5881], ["Si", 0.1696, 0.3298, 0.588], ["Si", 0.3346, 0.6646, 0.5864], ["Si", 0.3352, 0.1653, 0.5866], ["Si", 0.5027, 0.5002, 0.5865], ["Si", 0.6692, 0.833, 0.5879], ["Si", 0.5016, 0.9991, 0.5872], ["Si", 0.6669, 0.3306, 0.5851], ["Si", 0.834, 0.6635, 0.5882], ["Si", 0.8325, 0.1663, 0.5867], ["C", 0.169, 0.6663, 0.5733], ["C", 0.3348, 0.9987, 0.5738], ["C", 0.1686, 0.165, 0.5738], ["C", 0.3338, 0.4982, 0.5735], ["C", 0.5021, 0.8324, 0.5744], ["C", 0.5007, 0.3324, 0.5731], ["C", 0.6702, 0.6674, 0.574], ["C", 0.8353, 0.9998, 0.5742], ["C", 0.6663, 0.1643, 0.5727], ["C", 0.8356, 0.499, 0.5739], ["C", 0.001, 0.833, 0.5752], ["C", 0.003, 0.3323, 0.5743], ["Si", 0.1671, 0.6665, 0.5331], ["Si", 0.3335, 0.9996, 0.5333], ["Si", 0.1668, 0.1662, 0.5333], ["Si", 0.3328, 0.4994, 0.5332], ["Si", 0.5005, 0.8333, 0.5334], ["Si", 0.4997, 0.3329, 0.5329], ["Si", 0.6676, 0.6672, 0.5334], ["Si", 0.8337, 0.9997, 0.5335], ["Si", 0.6662, 0.1658, 0.5328], ["Si", 0.8338, 0.5002, 0.5332], ["Si", 0.9999, 0.8333, 0.5339], ["Si", 0.0009, 0.3333, 0.5335], ["C", 0.1667, 0.5, 0.5197], ["C", 0.3333, 0.8333, 0.5197], ["C", 0.1667, 1.0, 0.5197], ["C", 0.3333, 0.3333, 0.5197], ["C", 0.5, 0.6667, 0.5197], ["C", 0.5, 0.1667, 0.5197], ["C", 0.6667, 0.5, 0.5197], ["C", 0.8333, 0.8333, 0.5197], ["C", 0.6667, 1.0, 0.5197], ["C", 0.8333, 0.3333, 0.5197], ["C", 0.0, 0.6667, 0.5197], ["C", 0.0, 0.1667, 0.5197], ["Si", 0.1667, 0.5, 0.4792], ["Si", 0.3333, 0.8333, 0.4792], ["Si", 0.1667, 1.0, 0.4792], ["Si", 0.3333, 0.3333, 0.4792], ["Si", 0.5, 0.6667, 0.4792], ["Si", 0.5, 0.1667, 0.4792], ["Si", 0.6667, 0.5, 0.4792], ["Si", 0.8333, 0.8333, 0.4792], ["Si", 0.6667, 1.0, 0.4792], ["Si", 0.8333, 0.3333, 0.4792], ["Si", 0.0, 0.6667, 0.4792], ["Si", 0.0, 0.1667, 0.4792], ["C", 0.1667, 0.6667, 0.4657], ["C", 0.3333, 0.0, 0.4657], ["C", 0.1667, 0.1667, 0.4657], ["C", 0.3333, 0.5, 0.4657], ["C", 0.5, 0.8333, 0.4657], ["C", 0.5, 0.3333, 0.4657], ["C", 0.6667, 0.6667, 0.4657], ["C", 0.8333, 0.0, 0.4657], ["C", 0.6667, 0.1667, 0.4657], ["C", 0.8333, 0.5, 0.4657], ["C", 0.0, 0.8333, 0.4657], ["C", 0.0, 0.3333, 0.4657], ["Si", 0.1667, 0.6667, 0.4252], ["Si", 0.3333, 0.0, 0.4252], ["Si", 0.1667, 0.1667, 0.4252], ["Si", 0.3333, 0.5, 0.4252], ["Si", 0.5, 0.8333, 0.4252], ["Si", 0.5, 0.3333, 0.4252], ["Si", 0.6667, 0.6667, 0.4252], ["Si", 0.8333, 0.0, 0.4252], ["Si", 0.6667, 0.1667, 0.4252], ["Si", 0.8333, 0.5, 0.4252], ["Si", 0.0, 0.8333, 0.4252], ["Si", 0.0, 0.3333, 0.4252], ["C", 1.0, 0.5, 0.4119], ["C", 0.1667, 0.8333, 0.4119], ["C", 0.0, 0.0, 0.4119], ["C", 0.1667, 0.3333, 0.4119], ["C", 0.3333, 0.6667, 0.4119], ["C", 0.3333, 0.1667, 0.4119], ["C", 0.5, 0.5, 0.4119], ["C", 0.6667, 0.8333, 0.4119], ["C", 0.5, 1.0, 0.4119], ["C", 0.6667, 0.3333, 0.4119], ["C", 0.8333, 0.6667, 0.4119], ["C", 0.8333, 0.1667, 0.4119], ["Si", 1.0, 0.5, 0.3713], ["Si", 0.1667, 0.8333, 0.3713], ["Si", 0.0, 0.0, 0.3713], ["Si", 0.1667, 0.3333, 0.3713], ["Si", 0.3333, 0.6667, 0.3713], ["Si", 0.3333, 0.1667, 0.3713], ["Si", 0.5, 0.5, 0.3713], ["Si", 0.6667, 0.8333, 0.3713], ["Si", 0.5, 1.0, 0.3713], ["Si", 0.6667, 0.3333, 0.3713], ["Si", 0.8333, 0.6667, 0.3713], ["Si", 0.8333, 0.1667, 0.3713], ["C", 0.1667, 0.6667, 0.3578], ["C", 0.3333, 0.0, 0.3578], ["C", 0.1667, 0.1667, 0.3578], ["C", 0.3333, 0.5, 0.3578], ["C", 0.5, 0.8333, 0.3578], ["C", 0.5, 0.3333, 0.3578], ["C", 0.6667, 0.6667, 0.3578], ["C", 0.8333, 0.0, 0.3578], ["C", 0.6667, 0.1667, 0.3578], ["C", 0.8333, 0.5, 0.3578], ["C", 0.0, 0.8333, 0.3578], ["C", 0.0, 0.3333, 0.3578], ["H", 0.1667, 0.6667, 0.3349], ["H", 0.3333, 0.0, 0.3349], ["H", 0.1667, 0.1667, 0.3349], ["H", 0.3333, 0.5, 0.3349], ["H", 0.5, 0.8333, 0.3349], ["H", 0.5, 0.3333, 0.3349], ["H", 0.6667, 0.6667, 0.3349], ["H", 0.8333, 0.0, 0.3349], ["H", 0.6667, 0.1667, 0.3349], ["H", 0.8333, 0.5, 0.3349], ["H", 0.0, 0.8333, 0.3349], ["H", 0.0, 0.3333, 0.3349], ["Si", 0.9985, 0.5016, 0.9997], ["Si", 0.1615, 0.8357, 0.0004], ["Si", 0.0023, 0.0038, 0.9997], ["Si", 0.1664, 0.3324, 0.0002], ["Si", 0.3321, 0.666, 0.002], ["Si", 0.331, 0.1658, 0.9995], ["Si", 0.4973, 0.5012, 0.999], ["Si", 0.6613, 0.8329, 0.0001], ["Si", 0.4956, 0.9998, 0.0014], ["Si", 0.6647, 0.3326, 0.998], ["Si", 0.8314, 0.6695, 0.9993], ["Si", 0.8298, 0.1679, 0.0002], ["C", 0.1648, 0.6683, 0.0131], ["C", 0.33, 0.9997, 0.014], ["C", 0.1663, 0.1673, 0.0138], ["C", 0.3318, 0.4995, 0.0139], ["C", 0.4981, 0.8342, 0.0143], ["C", 0.4991, 0.3343, 0.0119], ["C", 0.6648, 0.6676, 0.0129], ["C", 0.8317, 0.0004, 0.0123], ["C", 0.6637, 0.1669, 0.0132], ["C", 0.8312, 0.5015, 0.0123], ["C", 0.9964, 0.8346, 0.0135], ["C", 0.9984, 0.3342, 0.0131], ["Si", 0.1661, 0.6669, 0.0539], ["Si", 0.3326, 0.9999, 0.0541], ["Si", 0.1667, 0.1666, 0.0539], ["Si", 0.3332, 0.4994, 0.054], ["Si", 0.5, 0.8335, 0.0544], ["Si", 0.5, 0.3336, 0.0531], ["Si", 0.6664, 0.6666, 0.0536], ["Si", 0.8331, 0.9999, 0.0535], ["Si", 0.666, 0.167, 0.0538], ["Si", 0.8326, 0.5002, 0.0533], ["Si", 0.9992, 0.8336, 0.0539], ["Si", 0.9997, 0.3334, 0.0537], ["C", 0.1667, 0.5, 0.0673], ["C", 0.3333, 0.8333, 0.0673], ["C", 0.1667, 1.0, 0.0673], ["C", 0.3333, 0.3333, 0.0673], ["C", 0.5, 0.6667, 0.0673], ["C", 0.5, 0.1667, 0.0673], ["C", 0.6667, 0.5, 0.0673], ["C", 0.8333, 0.8333, 0.0673], ["C", 0.6667, 1.0, 0.0673], ["C", 0.8333, 0.3333, 0.0673], ["C", 0.0, 0.6667, 0.0673], ["C", 0.0, 0.1667, 0.0673], ["Si", 0.1667, 0.5, 0.1079], ["Si", 0.3333, 0.8333, 0.1079], ["Si", 0.1667, 1.0, 0.1079], ["Si", 0.3333, 0.3333, 0.1079], ["Si", 0.5, 0.6667, 0.1079], ["Si", 0.5, 0.1667, 0.1079], ["Si", 0.6667, 0.5, 0.1079], ["Si", 0.8333, 0.8333, 0.1079], ["Si", 0.6667, 1.0, 0.1079], ["Si", 0.8333, 0.3333, 0.1079], ["Si", 0.0, 0.6667, 0.1079], ["Si", 0.0, 0.1667, 0.1079], ["C", 0.1667, 0.6667, 0.1214], ["C", 0.3333, 0.0, 0.1214], ["C", 0.1667, 0.1667, 0.1214], ["C", 0.3333, 0.5, 0.1214], ["C", 0.5, 0.8333, 0.1214], ["C", 0.5, 0.3333, 0.1214], ["C", 0.6667, 0.6667, 0.1214], ["C", 0.8333, 0.0, 0.1214], ["C", 0.6667, 0.1667, 0.1214], ["C", 0.8333, 0.5, 0.1214], ["C", 0.0, 0.8333, 0.1214], ["C", 0.0, 0.3333, 0.1214], ["Si", 0.1667, 0.6667, 0.1618], ["Si", 0.3333, 0.0, 0.1618], ["Si", 0.1667, 0.1667, 0.1618], ["Si", 0.3333, 0.5, 0.1618], ["Si", 0.5, 0.8333, 0.1618], ["Si", 0.5, 0.3333, 0.1618], ["Si", 0.6667, 0.6667, 0.1618], ["Si", 0.8333, 0.0, 0.1618], ["Si", 0.6667, 0.1667, 0.1618], ["Si", 0.8333, 0.5, 0.1618], ["Si", 0.0, 0.8333, 0.1618], ["Si", 0.0, 0.3333, 0.1618], ["C", 1.0, 0.5, 0.1752], ["C", 0.1667, 0.8333, 0.1752], ["C", 0.0, 0.0, 0.1752], ["C", 0.1667, 0.3333, 0.1752], ["C", 0.3333, 0.6667, 0.1752], ["C", 0.3333, 0.1667, 0.1752], ["C", 0.5, 0.5, 0.1752], ["C", 0.6667, 0.8333, 0.1752], ["C", 0.5, 1.0, 0.1752], ["C", 0.6667, 0.3333, 0.1752], ["C", 0.8333, 0.6667, 0.1752], ["C", 0.8333, 0.1667, 0.1752], ["Si", 1.0, 0.5, 0.2157], ["Si", 0.1667, 0.8333, 0.2157], ["Si", 0.0, 0.0, 0.2157], ["Si", 0.1667, 0.3333, 0.2157], ["Si", 0.3333, 0.6667, 0.2157], ["Si", 0.3333, 0.1667, 0.2157], ["Si", 0.5, 0.5, 0.2157], ["Si", 0.6667, 0.8333, 0.2157], ["Si", 0.5, 1.0, 0.2157], ["Si", 0.6667, 0.3333, 0.2157], ["Si", 0.8333, 0.6667, 0.2157], ["Si", 0.8333, 0.1667, 0.2157], ["C", 0.1667, 0.6667, 0.2293], ["C", 0.3333, 0.0, 0.2293], ["C", 0.1667, 0.1667, 0.2293], ["C", 0.3333, 0.5, 0.2293], ["C", 0.5, 0.8333, 0.2293], ["C", 0.5, 0.3333, 0.2293], ["C", 0.6667, 0.6667, 0.2293], ["C", 0.8333, 0.0, 0.2293], ["C", 0.6667, 0.1667, 0.2293], ["C", 0.8333, 0.5, 0.2293], ["C", 0.0, 0.8333, 0.2293], ["C", 0.0, 0.3333, 0.2293], ["H", 0.1667, 0.6667, 0.2522], ["H", 0.3333, 0.0, 0.2522], ["H", 0.1667, 0.1667, 0.2522], ["H", 0.3333, 0.5, 0.2522], ["H", 0.5, 0.8333, 0.2522], ["H", 0.5, 0.3333, 0.2522], ["H", 0.6667, 0.6667, 0.2522], ["H", 0.8333, 0.0, 0.2522], ["H", 0.6667, 0.1667, 0.2522], ["H", 0.8333, 0.5, 0.2522], ["H", 0.0, 0.8333, 0.2522], ["H", 0.0, 0.3333, 0.2522], ["O", 0.5294, 0.1355, 0.7326], ["Hf", 0.3485, 0.4914, 0.6483], ["In", 0.8423, 0.8246, 0.6492], ["Hf", 0.9226, 0.0712, 0.8832], ["O", 0.3484, 0.8144, 0.6757], ["O", 0.9016, 0.2753, 0.7341], ["O", 0.3819, 0.273, 0.8349], ["O", 0.6038, 0.8141, 0.7391], ["O", 0.0465, 0.3168, 0.7946], ["O", 0.8314, 0.9584, 0.8], ["In", 0.8938, 0.1573, 0.658], ["In", 0.8299, 0.8604, 0.9395], ["In", 0.109, 0.9703, 0.7562], ["O", 0.3201, 0.1514, 0.9651], ["O", 0.3817, 0.5729, 0.7901], ["O", 0.0107, 0.0061, 0.9642], ["O", 0.7804, 0.6978, 0.6897], ["O", 0.3354, 0.0875, 0.6747], ["O", 0.6741, 0.8354, 0.6234], ["Hf", 0.4039, 0.6417, 0.831], ["O", 0.6954, 0.3384, 0.8383], ["O", 0.7558, 0.5056, 0.8971], ["O", 0.2972, 0.211, 0.9061], ["O", 0.5036, 0.8508, 0.846], ["O", 0.9981, 0.5015, 0.9641], ["In", 0.388, 0.976, 0.7053], ["O", 0.7144, 0.4322, 0.7281], ["O", 0.0076, 0.6274, 0.6743], ["O", 0.9113, 0.7624, 0.7439], ["O", 0.3408, 0.6704, 0.9667], ["O", 0.8154, 0.1691, 0.6209], ["Hf", 0.947, 0.9135, 0.8267], ["O", 0.503, 0.0035, 0.6228], ["O", 0.4942, 0.5166, 0.9642], ["O", 0.5755, 0.6049, 0.8429], ["In", 0.2962, 0.0774, 0.8149], ["O", 0.2835, 0.5397, 0.9156], ["O", 0.5873, 0.1194, 0.8947], ["In", 0.8288, 0.5597, 0.7616], ["O", 0.8317, 0.6536, 0.624], ["O", 0.8294, 0.1712, 0.8565], ["O", 0.9143, 0.7235, 0.8445], ["O", 0.0383, 0.9358, 0.6748], ["O", 0.2696, 0.472, 0.8547], ["O", 0.6389, 0.3565, 0.6733], ["In", 0.6422, 0.0589, 0.9353], ["Hf", 0.137, 0.4924, 0.8847], ["Hf", 0.4732, 0.6435, 0.9363], ["O", 0.2331, 0.6643, 0.8141], ["O", 0.6281, 0.458, 0.782], ["Hf", 0.1884, 0.134, 0.657], ["O", 0.3587, 0.3398, 0.6704], ["O", 0.8867, 0.3314, 0.6772], ["O", 0.9655, 0.0379, 0.7414], ["O", 0.1959, 0.5155, 0.6708], ["O", 0.0787, 0.0875, 0.8486], ["O", 0.8259, 0.1733, 0.9647], ["In", 0.8342, 0.469, 0.6487], ["O", 0.0928, 0.9066, 0.7999], ["In", 0.8764, 0.341, 0.8187], ["O", 0.181, 0.3215, 0.6232], ["In", 0.5006, 0.2981, 0.7508], ["In", 0.7897, 0.8675, 0.7177], ["O", 0.0078, 0.0145, 0.6239], ["In", 0.7608, 0.3217, 0.8793], ["O", 0.2921, 0.9434, 0.8466], ["O", 0.2778, 0.9394, 0.9117], ["O", 0.4734, 0.8405, 0.9158], ["O", 0.6564, 0.7027, 0.9131], ["O", 0.9969, 0.9528, 0.9075], ["O", 0.6725, 0.3294, 0.9629], ["In", 0.8854, 0.1383, 0.7683], ["Hf", 0.1948, 0.0525, 0.9319], ["O", 0.1753, 0.8236, 0.6225], ["In", 0.8234, 0.5029, 0.9395], ["Hf", 0.1831, 0.6809, 0.6499], ["In", 0.5845, 0.4345, 0.8242], ["O", 0.7344, 0.1527, 0.7956], ["O", 0.0765, 0.2087, 0.681], ["In", 0.2588, 0.2751, 0.8687], ["O", 0.0129, 0.5119, 0.6221], ["O", 0.6617, 0.3241, 0.6203], ["Hf", 0.1547, 0.5157, 0.7812], ["O", 0.9387, 0.4089, 0.9105], ["O", 0.4536, 0.4405, 0.7287], ["In", 0.5534, 0.8636, 0.6581], ["O", 0.3314, 0.6587, 0.6223], ["O", 0.9929, 0.4836, 0.8526], ["O", 0.9676, 0.5258, 0.7865], ["O", 0.8036, 0.0355, 0.917], ["In", 0.7418, 0.6742, 0.8756], ["O", 0.1938, 0.8804, 0.7278], ["O", 0.4846, 0.9922, 0.966], ["In", 0.7224, 0.257, 0.7086], ["In", 0.0062, 0.7691, 0.7024], ["In", 0.0782, 0.3831, 0.7045], ["In", 0.3029, 0.8144, 0.9437], ["In", 0.0135, 0.3247, 0.9421], ["O", 0.2355, 0.7088, 0.8765], ["In", 0.5748, 0.4979, 0.6905], ["O", 0.6479, 0.8291, 0.9643], ["O", 0.2134, 0.5263, 0.74], ["O", 0.078, 0.2748, 0.8929], ["In", 0.1066, 0.7141, 0.841], ["O", 0.7954, 0.8894, 0.8582], ["O", 0.5074, 0.6481, 0.6734], ["Hf", 0.5092, 0.1672, 0.648], ["O", 0.8326, 0.6765, 0.9633], ["O", 0.1522, 0.84, 0.9651], ["O", 0.7688, 0.9492, 0.6765], ["O", 0.3119, 0.1449, 0.7728], ["Hf", 0.4071, 0.9238, 0.8808], ["O", 0.339, 0.1609, 0.6222], ["O", 0.1691, 0.3272, 0.9654], ["In", 0.4434, 0.6112, 0.7454], ["O", 0.4998, 0.5035, 0.6209], ["O", 0.5923, 0.0774, 0.677], ["In", 0.699, 0.0012, 0.8281]]}, "definitions": "The barrier for holes is the channel's valence edge less the insulator's, and that for electrons is the insulator's conduction edge less the channel's. By our own rule, the glass's valence edge passes over one filled level for every 20 anions, which in oxides usually puts it 0.2 to 0.7 eV under the highest, and with nitrogen can put it further. Its conduction edge passes over up to as many empty levels that are spread over fewer than ten atoms.", "run_times": ["r²SCAN and HSE06 on the channel's crystal (8 atoms): 8 s on 16 vCPUs (Intel Xeon).", "melt, quench and vibrations of the glass with PET-MAD, 6 runs (106 atoms): 1,119 to 2,034 s each on 4 vCPUs (AMD EPYC, Intel Xeon).", "r²SCAN relaxation of the glass in the DFT code, 6 runs (106 atoms): 276 to 663 s each on 16 vCPUs (AMD EPYC, Intel Xeon).", "levels of the glass in the DFT code, once with HSE06 and twice with dielectric-dependent PBE0, 6 runs (106 atoms): 383 to 657 s each on 16 vCPUs (AMD EPYC, Intel Xeon).", "melt and quench of the insulator on the channel with PET-MAD, 10 runs (286 atoms): 1,077 to 3,033 s each on 16 vCPUs (AMD EPYC).", "r²SCAN relaxation of the stack in the DFT code, 10 runs (382 atoms): 238 to 387 s each on 16 vCPUs (AMD EPYC, Intel Xeon)."]}